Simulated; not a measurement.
{"formula": "CoCO3", "space_group": "R-3c", "property": "surface energy and band edges", "of": {"face": "(0 1 -1 8)", "termination": "O, with CoCO at 0.46 Å beneath it as cut"}, "method": {"name": "r²SCAN+U (U = 2.3 eV on Co) on a slab", "program": "dft", "known_error": "Magnets with a gap are untested, and on ten faces of other crystals ionisation energies were on average 0.8 eV too low in r²SCAN and 0.4 eV off in HSE06, and up to 1.7 and 1.1 too low. No slab in those tests had a U."}, "notes": ["The slab was started in the crystal's magnetic order, and no other was tried at the face.", "The band edges are the crystal's own, and leave out the face's states in the gap.", "The moments are sizes, for each element's outermost atoms, however deep those lie. Each is within a sphere whose radius is about 0.4 of its atom's shortest bond, so a change in that bond at the face changes the value by that alone.", "The cut breaks 14.4 Co–O (2.11 Å) bonds per nm², for the two new faces together.", "The slab is bare and stoichiometric. A learned potential (PET-OMat) chose its cut and starting positions, from which r²SCAN+U relaxed it, with its middle held. A reconstruction may have been missed.", "The remaining notes are on the crystal's structure and ground state.", "In our tests on oxides, the gap in r²SCAN with a U missed measured ones by 0.5 eV on average, and was about as often too wide as too narrow.", "r²SCAN+U can choose the wrong magnetic order, or give one to a crystal that really has none."], "caution": "Some of these results are doubtful; see the notes after them.", "structure": {"cell": {"a": 4.673, "c": 14.862}, "sites": [["Co", "6b", 0, 0, 0], ["C", "6a", 0, 0, 0.25], ["O", "18e", 0.275, 0, 0.25]], "relaxed_in": "r²SCAN+U (U = 2.3 eV on Co)", "starting_structure": "a measured one from the Crystallography Open Database", "slab": {"atoms": 100, "thickness_A": 16.9, "surface_cell": {"a": 4.67, "b": 11.88, "gamma": 90.0}}}, "values": {"surface_energy_J_per_m2": 0.79, "ionisation_energy_eV": 6.9, "electron_affinity_eV": 3.67, "gap_at_face_eV": 2.76, "filled_surface_states_above_valence_top_eV": 0.47, "tensile_surface_stress_averaged_over_directions_N_per_m": 0.8, "outer_atoms_move_out_from_slab_middle_A": {"O": -0.09}, "moment_within_spheres_of_topmost_atoms_μB": {"Co": 2.53}, "their_moment_within_spheres_in_the_crystal_μB": {"Co": 2.64}}, "ground_state": {"method": "r²SCAN+U", "program": "dft", "energy_above_hull_meV_per_atom": 0, "magnetic_order": "antiferromagnetic"}, "notes_on_the_results": {"notes": ["A calculation of the band edges in HSE06 failed.", "In the slab's middle, the orbitals that have a U started from the crystal's own filling. Near its faces they went on from a thinner slab's, which had started from that too. The free atoms were slightly shaken. Some or all of the outer Co ions ended in another filling than the crystal's. The outer ions' other fillings weren't searched, and one may lie lower."]}, "run_times": {"this_property": ["The learned potential PET-OMat, first guess at the structure, which DFT may not use (10 atoms): 10 s on 4 vCPUs (AMD EPYC).", "The learned potential PET-OMat, screening and relaxations of candidate slabs, 3 runs (at most 96 atoms): from 73 s (1 face) to 4.9 min (13 faces) on 16 vCPUs, summing to 8.0 min.", "r²SCAN+U relaxation in a fixed cell, 9 runs (spin-polarised): from 15 s (10 atoms, 135 k-points, 5 steps) to 9.0 min (120 atoms, 8 k-points, cell with vacuum, 6 steps) on 16 vCPUs (AMD EPYC), summing to 27 min.", "r²SCAN+U single point, 3 runs (10 atoms, spin-polarised): from 14 s (135 k-points) to 24 s (180 k-points) on 4 vCPUs (AMD EPYC), summing to 56 s.", "r²SCAN+U single point, 9 runs (spin-polarised, cell with vacuum): from 18 s (40 atoms, 6 k-points) to 3.6 min (120 atoms, 10 k-points) on 16 vCPUs (AMD EPYC), summing to 12 min.", "r²SCAN+U single point with band energies, 3 runs (spin-polarised, cell with vacuum): from 2.2 min (60 atoms, 15 k-points, bands at 29 k-points) to 7.3 min (120 atoms, 10 k-points, bands at 22 k-points) on 16 vCPUs (AMD EPYC), summing to 14 min.", "r²SCAN+U single point with band energies, 2 runs (10 atoms, bands at 1 k-point, spin-polarised): 7 s (4×4×4 k-mesh) and 7 s (108 k-points) on 4 vCPUs (AMD EPYC).", "HSE06 single point (10 atoms, 4×4×4 k-mesh, spin-polarised): 9 s on 16 vCPUs (AMD EPYC).", "HSE06 single point (40 atoms, 6 k-points, spin-polarised, cell with vacuum): 29 min on 16 vCPUs (AMD EPYC).", "HSE06 single point, unfinished, 2 runs (spin-polarised, cell with vacuum): 5.0 h (70 atoms, 6 k-points) and 5.0 h (80 atoms, 3 k-points) on 16 vCPUs (AMD EPYC).", "Together these used 184 vCPU-hours.", "These runs were for 3 cuts of its faces together."]}}